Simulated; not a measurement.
{"formula": "Zn3GaAl12", "space_group": "P4/mmm", "property": "relaxed structure and formation energy", "method": {"name": "r²SCAN", "program": "dft", "known_error": "On alloys and other crystals with few anions or none in our tests, it missed measured formation enthalpies by 0.05 eV per atom and volumes by 1.5% on average. Its competing phases and elements may have used any of our builds. Put on one zero, their energies agreed within 0.13 meV per atom in nine of ten, but about one magnetic run in fifty ended in another state."}, "notes": ["A learned potential took the relaxation's first steps, and DFT finished it. No distortion of lower symmetry was looked for, except any that an order of spins or orbitals brings, so the crystal may be unstable against one.", "The hull is built from a list of measured and predicted phases of these elements, in the same method. Most of those were relaxed by a learned potential and then loosely by DFT, which in a few left the potential's cell as it was.", "The states at the Fermi level are averaged over about 0.1 eV.", "A label such as Zn1 counts that element's sites, in the structure's order.", "The formation energy is relative to hcp Zn, α-Ga and fcc Al.", "Our list of phases has no other structure of this formula, so none was compared."], "structure": {"cell": {"a": 3.981, "c": 15.924}, "sites": [["Zn", "1a", 0, 0, 0], ["Zn", "2g", 0, 0, 0.2493], ["Ga", "1b", 0, 0, 0.5], ["Al", "1c", 0.5, 0.5, 0], ["Al", "1d", 0.5, 0.5, 0.5], ["Al", "2h", 0.5, 0.5, 0.2485], ["Al", "4i", 0, 0.5, 0.1243], ["Al", "4i", 0, 0.5, 0.3725]], "relaxed_in": "r²SCAN", "before_relaxation": {"source": "a calculated one from the Alexandria database", "space_group": "P4/mmm", "cell": {"a": 4.091, "c": 15.66}, "sites": [["Zn", "1a", 0, 0, 0], ["Zn", "2g", 0, 0, 0.2488], ["Ga", "1b", 0, 0, 0.5], ["Al", "1c", 0.5, 0.5, 0], ["Al", "1d", 0.5, 0.5, 0.5], ["Al", "2h", 0.5, 0.5, 0.2474], ["Al", "4i", 0, 0.5, 0.1238], ["Al", "4i", 0, 0.5, 0.3721]]}}, "values": {"formation_energy_eV_per_atom": 0.041, "energy_above_hull_meV_per_atom": 41, "cohesive_energy_eV_per_atom": 3.11, "band_gap_eV": 0.0, "states_at_fermi_level_per_eV_per_atom": 0.34, "unenhanced_sommerfeld_coefficient_mJ_per_K2_per_mol_of_atoms": 0.79, "density_g_per_cm3": 3.88, "volume_Å3_per_atom": 15.77, "magnetic_order": "none", "dimensions_of_bonding": 3, "is_polar": false, "nearest_neighbours_Å": {"Zn–Al": 2.79, "Al–Al": 2.8, "Ga–Al": 2.81}, "neighbours": {"Zn1 and Zn2": "12 Al at 2.79 to 2.82 Å [cuboctahedron]", "Ga": "12 Al (4 at 2.81 and 8 at 2.84 Å) [cuboctahedron]", "Al1, Al3 and Al4": "8 Al at 2.80 to 2.81 Å and 4 Zn at 2.81 to 2.82 Å [cuboctahedron]", "Al2": "4 Ga at 2.81 Å and 8 Al at 2.84 Å [cuboctahedron]", "Al5": "2 Zn at 2.79 Å, 8 Al (2 at 2.80, 4 at 2.81 and 2 at 2.84 Å) and 2 Ga at 2.84 Å [cuboctahedron]"}, "shortest_distances_of_other_pairs_Å": {"Zn–Zn": 3.97, "Ga–Ga": 3.98, "Zn–Ga": 3.99}, "lowest_mixture_of_other_formulas": [{"formula": "Al", "share_of_atoms": 0.75}, {"formula": "Zn", "share_of_atoms": 0.188}, {"formula": "Ga", "share_of_atoms": 0.062}], "energy_above_that_mixture_meV_per_atom": 41}, "notes_on_the_results": {"notes": ["No moments survive from a start with parallel spins."]}, "run_times": {"relaxation_and_ground_state": ["The learned potential PET-MAD, first guess at the structure, which DFT may not use (16 atoms): 12 s on 4 vCPUs (AMD EPYC).", "r²SCAN single point, 2 runs (16 atoms): 10 s (243 k-points, light settings) and 13 s (32 k-points, spin-polarised) on 4 vCPUs (AMD EPYC).", "r²SCAN single point, 2 runs (16 atoms): 8 s (243 k-points, spin-polarised, light settings) and 9 s (864 k-points) on 16 vCPUs (AMD EPYC).", "r²SCAN relaxation, 2 runs (16 atoms): 8 s (196 k-points, 5 steps) and 14 s (864 k-points, 4 steps) on 16 vCPUs (AMD EPYC).", "r²SCAN single point with band energies (16 atoms, 196 k-points, bands at 111 k-points): 10 s on 16 vCPUs (AMD EPYC).", "Together these used 15 vCPU-minutes."]}}